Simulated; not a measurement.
{"formula": "NaTlMgCl6", "space_group": "P-31c", "property": "effective masses", "method": {"name": "r²SCAN+rVV10 without spin–orbit coupling or phonons, as the bare bands' conductivity masses, averaged over each edge's carriers at 300 K", "program": "The DFT code and BoltzTraP2 26.3.1", "known_error": "We have no test on bands as narrow as its holes', whose masses depend strongly on the functional, and whose real carriers often hop as small polarons, while in our tests the electrons' masses of 12 semiconductors were 8% off HSE06's."}, "notes": ["A carrier's mass is the harmonic mean over directions.", "The distance to the next band is the least at one k-point, among the states within 0.1 eV of the edge.", "A density-of-states mass gives the effective density of states at 300 K, and can lie under the conductivity mass where a band isn't parabolic.", "The remaining notes are on the crystal's structure and ground state.", "The gap of a halide in r²SCAN+rVV10 is typically 25 to 35% too narrow, by our tests."], "caution": "Some of these results are doubtful; see the notes after them.", "values": {"electron_mass_mₑ": 1.4, "electron_masses_by_direction_mₑ": {"in the ab plane": 1.2, "along c": 2.1}, "electron_density_of_states_mass_mₑ": 1.2, "effective_density_of_conduction_states_at_300_K_per_cm3": 3.2e+19, "conduction_bottom_at": "Γ", "distance_to_the_next_conduction_band_eV": 0.03, "hole_mass_mₑ": 7.1, "hole_masses_by_direction_mₑ": {"in the ab plane": 12, "along c": 4.0}, "hole_density_of_states_mass_mₑ": 22, "effective_density_of_valence_states_at_300_K_per_cm3": 2.6e+21, "valence_top_at": "M", "distance_to_the_next_valence_band_eV": 0.0}, "structure": {"cell": {"a": 6.503, "c": 12.1}, "sites": [["Na", "2b", 0, 0, 0], ["Tl", "2c", "1/3", "2/3", 0.25], ["Mg", "2d", "2/3", "1/3", 0.25], ["Cl", "12i", 0.0121, 0.361, 0.6306]], "relaxed_in": "r²SCAN+rVV10", "starting_structure": "a calculated one from the Alexandria database"}, "ground_state": {"method": "r²SCAN+rVV10", "program": "dft", "energy_above_hull_meV_per_atom": 0, "magnetic_order": "none"}, "notes_on_the_results": {"notes": ["HSE06 puts the valence top at Γ, so the holes' masses may differ from these."]}, "run_times": {"this_property": ["r²SCAN+rVV10 single point with band energies, 5 runs (18 atoms, 32 k-points): from 7 s (bands at 24 k-points) to 35 s (bands at 320 k-points) on 16 vCPUs (Intel Xeon), summing to 89 s.", "r²SCAN+rVV10 single point with band energies (18 atoms, 32 k-points, bands at 1 k-point): 11 s on 4 vCPUs (Intel Xeon).", "BoltzTraP2, band interpolation and Boltzmann transport (18 atoms, 13 bands, 397 irreducible k-points): 8 s on 4 vCPUs (AMD EPYC).", "Together these used 25 vCPU-minutes."]}}